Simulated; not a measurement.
{"formula": "Rb3Mg2SnCl9", "space_group": "P-3m1", "property": "effective masses", "method": {"name": "r²SCAN+rVV10 without spin–orbit coupling or phonons, as the bare bands' conductivity masses, averaged over each edge's carriers at 300 K", "program": "The DFT code and BoltzTraP2 26.3.1", "known_error": "In our tests against HSE06 with spin–orbit coupling, r²SCAN's mean masses were 8% off for the electrons of 12 semiconductors and 13% off for the holes of nine, which were mostly too light."}, "notes": ["A carrier's mass is the harmonic mean over directions.", "The distance to the next band is the least at one k-point, among the states within 0.1 eV of the edge.", "Spin–orbit coupling on its heavy atoms can change the masses markedly.", "The remaining notes are on the crystal's structure and ground state.", "The gap of a halide in r²SCAN+rVV10 is typically 25 to 35% too narrow, by our tests."], "values": {"electron_mass_mₑ": 0.47, "electron_masses_by_direction_mₑ": {"in the ab plane": 0.4, "along c": 0.69}, "electron_density_of_states_mass_mₑ": 0.46, "effective_density_of_conduction_states_at_300_K_per_cm3": 7.9e+18, "conduction_bottom_at": "A", "distance_to_the_next_conduction_band_eV": 0.42, "hole_mass_mₑ": 2.1, "hole_masses_by_direction_mₑ": {"in the ab plane": 1.4, "along c": 30}, "hole_density_of_states_mass_mₑ": 5.1, "effective_density_of_valence_states_at_300_K_per_cm3": 2.9e+20, "valence_top_at": "H", "distance_to_the_next_valence_band_eV": 1.35}, "structure": {"cell": {"a": 7.248, "c": 8.997}, "sites": [["Rb", "1a", 0, 0, 0], ["Rb", "2d", "1/3", "2/3", 0.3273], ["Mg", "2d", "1/3", "2/3", 0.8475], ["Sn", "1b", 0, 0, 0.5], ["Cl", "3e", 0.5, 0, 0], ["Cl", "6i", 0.1748, 0.8252, 0.6842]], "relaxed_in": "r²SCAN+rVV10", "starting_structure": "a calculated one from the Alexandria database"}, "ground_state": {"method": "r²SCAN+rVV10", "program": "dft", "energy_above_hull_meV_per_atom": 33, "magnetic_order": "none"}, "run_times": {"this_property": ["r²SCAN+rVV10 single point with band energies, 5 runs (15 atoms, 36 k-points): from 7 s (bands at 24 k-points) to 45 s (bands at 320 k-points) on 16 vCPUs, summing to 1.9 min.", "r²SCAN+rVV10 single point with band energies (15 atoms, 36 k-points, bands at 16 k-points): 18 s on 4 vCPUs (Intel Xeon).", "BoltzTraP2, band interpolation and Boltzmann transport (15 atoms, 2 bands, 402 irreducible k-points): 7 s on 4 vCPUs (AMD EPYC).", "Together these used 32 vCPU-minutes."]}}